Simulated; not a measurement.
{"formula": "PrP3O9·3H2O", "space_group": "P-6", "property": "electronic permittivity and Born charges", "method": {"name": "HSE06 perturbation theory, with the ions held, on the structure from r²SCAN", "program": "our DFT code", "known_error": "In our tests of HSE06 on 19 crystals without moments, the electronic permittivity was typically 2% from the measured one, and at worst 35% too low, but no tested crystal was molecular or hydrogen-bonded or had 4f in the core."}, "notes": ["The indices and the reflectance, at normal incidence, hold well below the gap and above the vibrations, and the polarisability is by Clausius and Mossotti's relation. A single permittivity is a mean over directions, and the single index and the reflectance follow from the mean electronic permittivity. The principal indices are listed lowest first, and the birefringence is their spread.", "Tensors have x along a and y in the plane of a and b, and a Born tensor is that of the atom at its site's listed position, with a row for each direction of the field. An element's sites are numbered in the structure's order.", "The structure's stability wasn't tested in HSE06.", "The remaining notes are on the crystal's structure and ground state.", "Pr is calculated as trivalent, with its 4f electrons held in the core, so their moment and levels are left out. Its PAW file is pslibrary's, regenerated with an added f projector that was set by agreement with VASP.", "Pr's filled 4f level can really lie above the anions' bands, and narrow the gap greatly.", "The gap in r²SCAN is usually too narrow, unless a real 4f level lies inside it."], "structure": {"cell": {"a": 6.672, "c": 6.137}, "sites": [["Pr", "1a", 0, 0, 0], ["H", "6l", 0.0402, 0.4929, 0.1242], ["P", "3k", 0.386, 0.279, 0.5], ["O", "3j", 0.0325, 0.3999, 0], ["O", "3k", 0.476, 0.0974, 0.5], ["O", "6l", 0.2668, 0.2617, 0.2905]], "relaxed_in": "r²SCAN", "starting_structure": "a calculated one from the Materials Project"}, "values": {"electronic_permittivity": 2.46, "refractive_index": 1.57, "principal_refractive_indices": [1.551, 1.551, 1.599], "birefringence": 0.049, "reflectance_below_the_gap": 0.049, "electronic_polarisability_Å3_per_formula_unit": 18.5, "electronic_permittivity_tensor": [[2.4, 0, 0], [0, 2.4, 0], [0, 0, 2.56]], "born_charges_e": [{"site": "Pr", "mean": 4.15, "tensor": [[3.89, 0.23, 0], [-0.23, 3.89, 0], [0, 0, 4.69]]}, {"site": "H", "mean": 0.5, "tensor": [[0.47, -0.1, -0.18], [-0.07, 0.45, 0.14], [-0.15, 0.12, 0.59]]}, {"site": "P", "mean": 3.58, "tensor": [[4.03, 0.16, 0], [0.4, 3.17, 0], [0, 0, 3.53]]}, {"site": "O1", "mean": -1.0, "tensor": [[-0.91, 0.22, 0], [0.17, -1.06, 0], [0, 0, -1.02]]}, {"site": "O2", "mean": -1.71, "tensor": [[-2.96, 0.67, 0], [0.55, -1.23, 0], [0, 0, -0.94]]}, {"site": "O3", "mean": -1.63, "tensor": [[-1.49, -0.3, -0.66], [-0.29, -1.24, -0.26], [-0.51, -0.18, -2.16]]}]}, "ground_state": {"method": "r²SCAN", "program": "our DFT code", "energy_above_hull_meV_per_atom": 30, "magnetic_order_without_4f_moments": "none"}, "run_times": {"this_property": ["Our DFT code, HSE06 single point (22 atoms, 3×3×3 k-mesh): 28 s on 16 vCPUs (AMD EPYC).", "Our DFT code, HSE06 DFPT permittivity and Born charges with their ground state (22 atoms, 3×3×3 k-mesh): 3.5 min on 16 vCPUs (AMD EPYC).", "Together these used 63 vCPU-minutes."]}}